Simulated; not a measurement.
{"formula": "CaY3Rh4", "space_group": "P4/mmm", "property": "plasma frequency and Fermi velocity", "method": {"name": "r²SCAN", "program": "The DFT code and BoltzTraP2 26.3.1", "known_error": "In our tests on 28 metals, its plasma frequencies missed the measured ones by 13% in the median and were mostly too high, most of all in the magnets Fe and FeSn, at 1.7 and 2.6 times the measured."}, "notes": ["BoltzTraP2 interpolated the bands from 2100 irreducible k-points. The sums over the Fermi surface are at 300 K, without spin–orbit coupling. The plasma frequency is Drude's, unscreened. All electrons are taken to have one mean free path λ, which isn't calculated. Correlations that make electrons heavier are left out."], "structure": {"cell": {"a": 4.816, "c": 6.825}, "sites": [["Ca", "1a", 0, 0, 0], ["Y", "1b", 0, 0, 0.5], ["Y", "1c", 0.5, 0.5, 0], ["Y", "1d", 0.5, 0.5, 0.5], ["Rh", "4i", 0, 0.5, 0.2567]], "relaxed_in": "r²SCAN", "starting_structure": "a calculated one from the Alexandria database"}, "values": {"plasma_frequency_eV": 5.51, "rms_fermi_velocity_1e5_m_per_s": 8.05, "resistivity_times_mean_free_path_1e-16_ohm_m2": 13.4, "lowest_plasma_frequency_eV": 5.45, "highest_plasma_frequency_eV": 5.55, "resistivity_times_mean_free_path_along_best_axis_1e-16_ohm_m2": 13.2, "resistivity_times_mean_free_path_along_worst_axis_1e-16_ohm_m2": 13.8}, "ground_state": {"method": "r²SCAN", "program": "dft", "energy_above_hull_meV_per_atom": 5, "magnetic_order": "none"}, "notes_on_the_results": {"notes": ["The plasma frequency is 5.55 eV in the ab plane and 5.45 along c, with a root mean square of 5.51. On their own k-mesh, these sums have 0.36 states per eV and atom at the Fermi level.", "The resistivity times λ is 13.2 × 10⁻¹⁶ Ω m² in the ab plane and 13.8 along c, with a harmonic mean of 13.4."]}, "run_times": {"this_property": ["r²SCAN single point with band energies, 2 runs (8 atoms, 256 k-points): 18 s (bands at 60 k-points) and 25 s (bands at 135 k-points) on 4 vCPUs (AMD EPYC).", "r²SCAN single point with band energies, 8 runs (8 atoms, 256 k-points): from 12 s (bands at 320 k-points) to 27 s (bands at 1,050 k-points) on 16 vCPUs, summing to 2.2 min.", "BoltzTraP2, band interpolation and Boltzmann transport, 5 runs (8 atoms): from 12 s (8 bands, 320 irreducible k-points) to 53 s (8 bands, 2,100 irreducible k-points) on 4 vCPUs (AMD EPYC), summing to 1.8 min.", "Together these used 46 vCPU-minutes."]}}